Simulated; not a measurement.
{"formula": "Na6WO6", "space_group": "R-3", "property": "effective masses", "method": {"name": "r²SCAN without spin–orbit coupling or phonons, as the bare bands' conductivity masses, averaged over each edge's carriers at 300 K", "program": "The DFT code and BoltzTraP2 26.3.1", "known_error": "We have no test on bands as narrow as its holes', whose masses depend strongly on the functional, and whose real carriers often hop as small polarons, while in our tests the electrons' masses of 12 semiconductors were 8% off HSE06's."}, "notes": ["A carrier's mass is the harmonic mean over directions.", "The distance to the next band is the least at one k-point, among the states within 0.1 eV of the edge.", "Spin–orbit coupling on its heavy atoms can change the masses markedly.", "Coordinates of k are in the reciprocal axes of the conventional cell.", "The remaining notes are on the crystal's structure and ground state.", "In a wide-gap oxide of Ti, V, Nb, Ta, Mo or W, the gap in r²SCAN is typically 0 to 15% below the measured edge of absorption, by our tests."], "values": {"electron_mass_mₑ": 1.1, "electron_masses_by_direction_mₑ": {"in the ab plane": 1.6, "along c": 0.73}, "electron_density_of_states_mass_mₑ": 2.4, "effective_density_of_conduction_states_at_300_K_per_cm3": 9.3e+19, "conduction_bottom_at": "zone-boundary point k = (0.5, 0.5, 0)", "distance_to_the_next_conduction_band_eV": 0.59, "hole_mass_mₑ": 17, "hole_masses_by_direction_mₑ": {"in the ab plane": 15, "along c": 22}, "hole_density_of_states_mass_mₑ": 29, "effective_density_of_valence_states_at_300_K_per_cm3": 3.9e+21, "valence_top_at": "zone-boundary point k = (0.5, 0, 0.5)", "distance_to_the_next_valence_band_eV": 0.0}, "structure": {"cell": {"a": 8.847, "c": 7.362}, "sites": [["Na", "18f", 0.046, 0.2613, 0.6696], ["W", "3a", 0, 0, 0], ["O", "18f", 0.045, 0.1975, 0.154]], "relaxed_in": "r²SCAN", "starting_structure": "a calculated one, made by putting other elements into a structure from the Materials Project or the Crystallography Open Database and relaxing it with the learned potential PET-OMat"}, "ground_state": {"method": "r²SCAN", "program": "dft", "energy_above_hull_meV_per_atom": 5, "magnetic_order": "none"}, "run_times": {"this_property": ["r²SCAN single point with band energies (13 atoms, 4×4×4 k-mesh, bands at 59 k-points): 12 s on 4 vCPUs (Intel Xeon).", "r²SCAN single point with band energies, 4 runs (13 atoms, 4×4×4 k-mesh): from 5 s (bands at 289 k-points) to 31 s (bands at 320 k-points) on 16 vCPUs, summing to 47 s.", "BoltzTraP2, band interpolation and Boltzmann transport (13 atoms, 7 bands, 575 irreducible k-points): 11 s on 4 vCPUs (AMD EPYC).", "Together these used 14 vCPU-minutes."]}}